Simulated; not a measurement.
{"material": "amorphous Ta₀.₆Ca₀.₄O₁.₉ on GaN", "family": "amorphous insulators on GaN and silicon carbide", "design": {"channel": "GaN", "host": "Ta", "guest": "Ca", "share": 0.4, "nitrogen": 0}, "what": "one periodic stack of amorphous Ta₀.₆Ca₀.₄O₁.₉ and GaN(0001), with two interfaces", "formula": "Ca15Ga120Ta22H18N120O79", "method": "Quenched from the melt with the learned potential PET-MAD, and partly relaxed in r²SCAN with the channel's inner planes held. The barriers use this stack's line-up, HSE06 edges for the channel, and dielectric-dependent PBE0 edges for the vibrating glass. The channel is two mirrored halves, whose backs are capped with hydrogen and face each other across a gap.", "check_against_measurements": {"summary": "Barriers for holes were compared with 18 photoemission values from three groups, mostly of simple oxides on GaN. A change of insulator within one group's values was 0.63 eV off, against 1.03 eV for predicting no change, but among the metal oxides alone it was hardly better than predicting no change. Barriers for electrons failed the same check (1.6 eV off, no better than no change), and oxynitrides, the interface's own dipole and the other properties are unchecked.", "properties": {"barrier for holes": {"bar": "missed, with an error in a change of 0.63 eV, where 0.5 was allowed and predicting no change gives 1.03", "least_change_taken_as_resolved": "0.65 eV"}}, "failed": {"barrier for electrons": "an error in a change of 1.63 eV, against a bar of 0.50 and 1.60 for predicting no change"}}, "known_limit": "Against 12 measured cases on GaN and SiC, ten of this method's conduction edges were within about 0.8 eV, as often high as low. MgO's was about 3 eV too low, and that of an oxide of Al and Ti 1.5 eV too high. So a change in the barrier for electrons between insulators was no better than predicting none.", "caveats": ["By our own rule, a cell is partly crystallised if its cations' strongest Bragg peak is over half a perfect crystal's. Glassy ones have 0.15 to 0.4 of it, and some lie between.", "The hybrid's gaps of these glasses can miss those of real films by about 2 eV either way. Silica's is 9.9 eV against a measured 8.9 (Afanas'ev and Stesmans, 2000), and MgO's barriers on GaN are 2.3 eV for holes and 0.1 for electrons, against a measured 1.2 and 2.8 (Supardan and colleagues, 2019)."], "against_photoemission": "This very pair wasn't compared. In the check's Ta₂O₅ on GaN, the insulator's conduction edge over the channel's valence edge is 0.78 eV above one group's measured value, and the barrier for holes is 0.44 eV above one group's measured value. This design may miss by another amount.", "quench_ps": 13.8, "partly_crystallised": false, "strongest_bragg_peak_of_the_cations": 0.216, "barriers_ev": {"electrons": 2.119, "holes": 1.009}, "r2scan_gap_at_one_k_point_ev": 2.369, "largest_force_left_ev_angstrom": 0.094, "structure_from_learned_potential": {"lattice_angstrom": [[9.567, 5.524, 0.0], [-9.567, 5.524, 0.0], [0.0, 0.0, 47.275]], "sites_fractional": [["Ga", 0.0018, 0.5033, 0.5937], ["Ga", 0.1693, 0.8363, 0.5939], ["Ga", 0.0014, 0.0022, 0.5938], ["Ga", 0.1694, 0.3369, 0.5935], ["Ga", 0.3338, 0.6671, 0.5908], ["Ga", 0.3325, 0.1702, 0.592], ["Ga", 0.5028, 0.5025, 0.5939], ["Ga", 0.6669, 0.8379, 0.5922], ["Ga", 0.5011, 0.0044, 0.5933], ["Ga", 0.6677, 0.3386, 0.5947], ["Ga", 0.8378, 0.6685, 0.5941], ["Ga", 0.837, 0.1712, 0.5934], ["N", 0.1672, 0.6695, 0.5791], ["N", 0.3346, 0.0024, 0.5802], ["N", 0.1648, 0.1687, 0.5791], ["N", 0.3366, 0.5007, 0.5797], ["N", 0.4994, 0.8371, 0.5793], ["N", 0.5011, 0.3367, 0.5797], ["N", 0.67, 0.6712, 0.5805], ["N", 0.8358, 0.0034, 0.5801], ["N", 0.6693, 0.1717, 0.5806], ["N", 0.8354, 0.5012, 0.58], ["N", 0.0026, 0.8362, 0.5808], ["N", 0.0025, 0.3367, 0.5806], ["Ga", 0.1662, 0.667, 0.5383], ["Ga", 0.3334, 0.9999, 0.5386], ["Ga", 0.1662, 0.1668, 0.5384], ["Ga", 0.3339, 0.4993, 0.5384], ["Ga", 0.5, 0.8342, 0.5381], ["Ga", 0.5005, 0.334, 0.5386], ["Ga", 0.6672, 0.667, 0.5389], ["Ga", 0.8343, 0.0008, 0.5386], ["Ga", 0.6671, 0.1679, 0.539], ["Ga", 0.8335, 0.4998, 0.5389], ["Ga", 0.0003, 0.8336, 0.539], ["Ga", 0.0005, 0.3339, 0.5388], ["N", 0.0, 0.5, 0.525], ["N", 0.1667, 0.8333, 0.525], ["N", 0.0, 0.0, 0.525], ["N", 0.1667, 0.3333, 0.525], ["N", 0.3333, 0.6667, 0.525], ["N", 0.3333, 0.1667, 0.525], ["N", 0.5, 0.5, 0.525], ["N", 0.6667, 0.8333, 0.525], ["N", 0.5, 0.0, 0.525], ["N", 0.6667, 0.3333, 0.525], ["N", 0.8333, 0.6667, 0.525], ["N", 0.8333, 0.1667, 0.525], ["Ga", 0.0, 0.5, 0.4836], ["Ga", 0.1667, 0.8333, 0.4836], ["Ga", 0.0, 0.0, 0.4836], ["Ga", 0.1667, 0.3333, 0.4836], ["Ga", 0.3333, 0.6667, 0.4836], ["Ga", 0.3333, 0.1667, 0.4836], ["Ga", 0.5, 0.5, 0.4836], ["Ga", 0.6667, 0.8333, 0.4836], ["Ga", 0.5, 0.0, 0.4836], ["Ga", 0.6667, 0.3333, 0.4836], ["Ga", 0.8333, 0.6667, 0.4836], ["Ga", 0.8333, 0.1667, 0.4836], ["N", 0.1667, 0.6667, 0.4701], ["N", 0.3333, 1.0, 0.4701], ["N", 0.1667, 0.1667, 0.4701], ["N", 0.3333, 0.5, 0.4701], ["N", 0.5, 0.8333, 0.4701], ["N", 0.5, 0.3333, 0.4701], ["N", 0.6667, 0.6667, 0.4701], ["N", 0.8333, 1.0, 0.4701], ["N", 0.6667, 0.1667, 0.4701], ["N", 0.8333, 0.5, 0.4701], ["N", 0.0, 0.8333, 0.4701], ["N", 1.0, 0.3333, 0.4701], ["Ga", 0.1667, 0.6667, 0.4287], ["Ga", 0.3333, 1.0, 0.4287], ["Ga", 0.1667, 0.1667, 0.4287], ["Ga", 0.3333, 0.5, 0.4287], ["Ga", 0.5, 0.8333, 0.4287], ["Ga", 0.5, 0.3333, 0.4287], ["Ga", 0.6667, 0.6667, 0.4287], ["Ga", 0.8333, 1.0, 0.4287], ["Ga", 0.6667, 0.1667, 0.4287], ["Ga", 0.8333, 0.5, 0.4287], ["Ga", 0.0, 0.8333, 0.4287], ["Ga", 1.0, 0.3333, 0.4287], ["N", 0.0, 0.5, 0.4151], ["N", 0.1667, 0.8333, 0.4151], ["N", 0.0, 0.0, 0.4151], ["N", 0.1667, 0.3333, 0.4151], ["N", 0.3333, 0.6667, 0.4151], ["N", 0.3333, 0.1667, 0.4151], ["N", 0.5, 0.5, 0.4151], ["N", 0.6667, 0.8333, 0.4151], ["N", 0.5, 0.0, 0.4151], ["N", 0.6667, 0.3333, 0.4151], ["N", 0.8333, 0.6667, 0.4151], ["N", 0.8333, 0.1667, 0.4151], ["Ga", 0.0, 0.5, 0.3737], ["Ga", 0.1667, 0.8333, 0.3737], ["Ga", 0.0, 0.0, 0.3737], ["Ga", 0.1667, 0.3333, 0.3737], ["Ga", 0.3333, 0.6667, 0.3737], ["Ga", 0.3333, 0.1667, 0.3737], ["Ga", 0.5, 0.5, 0.3737], ["Ga", 0.6667, 0.8333, 0.3737], ["Ga", 0.5, 0.0, 0.3737], ["Ga", 0.6667, 0.3333, 0.3737], ["Ga", 0.8333, 0.6667, 0.3737], ["Ga", 0.8333, 0.1667, 0.3737], ["N", 0.1667, 0.6667, 0.3602], ["N", 0.3333, 1.0, 0.3602], ["N", 0.1667, 0.1667, 0.3602], ["N", 0.3333, 0.5, 0.3602], ["N", 0.5, 0.8333, 0.3602], ["N", 0.5, 0.3333, 0.3602], ["N", 0.6667, 0.6667, 0.3602], ["N", 0.8333, 1.0, 0.3602], ["N", 0.6667, 0.1667, 0.3602], ["N", 0.8333, 0.5, 0.3602], ["N", 0.0, 0.8333, 0.3602], ["N", 1.0, 0.3333, 0.3602], ["H", 0.3333, 1.0, 0.3386], ["H", 0.1667, 0.1667, 0.3386], ["H", 0.3333, 0.5, 0.3386], ["H", 0.5, 0.8333, 0.3386], ["H", 0.6667, 0.6667, 0.3386], ["H", 0.6667, 0.1667, 0.3386], ["H", 0.8333, 0.5, 0.3386], ["H", 0.0, 0.8333, 0.3386], ["H", 1.0, 0.3333, 0.3386], ["Ga", 0.9999, 0.5021, 0.9994], ["Ga", 0.1642, 0.8356, 0.0002], ["Ga", 0.9961, 0.9968, 0.9983], ["Ga", 0.1643, 0.3308, 0.9994], ["Ga", 0.3307, 0.6651, 0.9981], ["Ga", 0.333, 0.1673, 0.0066], ["Ga", 0.4925, 0.4984, 0.0003], ["Ga", 0.6659, 0.8346, 0.0061], ["Ga", 0.504, 0.0072, 0.9973], ["Ga", 0.6654, 0.3348, 1.0], ["Ga", 0.8341, 0.6663, 0.9996], ["Ga", 0.8298, 0.1737, 0.9984], ["N", 0.1686, 0.6709, 0.013], ["N", 0.3358, 0.0006, 0.0133], ["N", 0.1625, 0.1627, 0.0134], ["N", 0.3275, 0.4992, 0.0142], ["N", 0.4977, 0.8357, 0.012], ["N", 0.4981, 0.3354, 0.0146], ["N", 0.6642, 0.6655, 0.0133], ["N", 0.8325, 0.0046, 0.0128], ["N", 0.6646, 0.1685, 0.0143], ["N", 0.8325, 0.5008, 0.0137], ["N", 0.9965, 0.8339, 0.0144], ["N", 0.0001, 0.3343, 0.0131], ["Ga", 0.1668, 0.6667, 0.0543], ["Ga", 0.334, 0.9985, 0.0552], ["Ga", 0.1646, 0.1663, 0.0553], ["Ga", 0.3322, 0.4999, 0.0548], ["Ga", 0.4977, 0.8336, 0.0547], ["Ga", 0.5016, 0.3348, 0.0558], ["Ga", 0.6669, 0.6652, 0.0553], ["Ga", 0.835, 0.0027, 0.0549], ["Ga", 0.6666, 0.1668, 0.0547], ["Ga", 0.8337, 0.5001, 0.0546], ["Ga", 0.9994, 0.8334, 0.0549], ["Ga", 0.9999, 0.3337, 0.0543], ["N", 0.0, 0.5, 0.0685], ["N", 0.1667, 0.8333, 0.0685], ["N", 0.0, 0.0, 0.0685], ["N", 0.1667, 0.3333, 0.0685], ["N", 0.3333, 0.6667, 0.0685], ["N", 0.3333, 0.1667, 0.0685], ["N", 0.5, 0.5, 0.0685], ["N", 0.6667, 0.8333, 0.0685], ["N", 0.5, 0.0, 0.0685], ["N", 0.6667, 0.3333, 0.0685], ["N", 0.8333, 0.6667, 0.0685], ["N", 0.8333, 0.1667, 0.0685], ["Ga", 0.0, 0.5, 0.1099], ["Ga", 0.1667, 0.8333, 0.1099], ["Ga", 0.0, 0.0, 0.1099], ["Ga", 0.1667, 0.3333, 0.1099], ["Ga", 0.3333, 0.6667, 0.1099], ["Ga", 0.3333, 0.1667, 0.1099], ["Ga", 0.5, 0.5, 0.1099], ["Ga", 0.6667, 0.8333, 0.1099], ["Ga", 0.5, 0.0, 0.1099], ["Ga", 0.6667, 0.3333, 0.1099], ["Ga", 0.8333, 0.6667, 0.1099], ["Ga", 0.8333, 0.1667, 0.1099], ["N", 0.1667, 0.6667, 0.1234], ["N", 0.3333, 1.0, 0.1234], ["N", 0.1667, 0.1667, 0.1234], ["N", 0.3333, 0.5, 0.1234], ["N", 0.5, 0.8333, 0.1234], ["N", 0.5, 0.3333, 0.1234], ["N", 0.6667, 0.6667, 0.1234], ["N", 0.8333, 1.0, 0.1234], ["N", 0.6667, 0.1667, 0.1234], ["N", 0.8333, 0.5, 0.1234], ["N", 0.0, 0.8333, 0.1234], ["N", 1.0, 0.3333, 0.1234], ["Ga", 0.1667, 0.6667, 0.1648], ["Ga", 0.3333, 1.0, 0.1648], ["Ga", 0.1667, 0.1667, 0.1648], ["Ga", 0.3333, 0.5, 0.1648], ["Ga", 0.5, 0.8333, 0.1648], ["Ga", 0.5, 0.3333, 0.1648], ["Ga", 0.6667, 0.6667, 0.1648], ["Ga", 0.8333, 1.0, 0.1648], ["Ga", 0.6667, 0.1667, 0.1648], ["Ga", 0.8333, 0.5, 0.1648], ["Ga", 0.0, 0.8333, 0.1648], ["Ga", 1.0, 0.3333, 0.1648], ["N", 0.0, 0.5, 0.1784], ["N", 0.1667, 0.8333, 0.1784], ["N", 0.0, 0.0, 0.1784], ["N", 0.1667, 0.3333, 0.1784], ["N", 0.3333, 0.6667, 0.1784], ["N", 0.3333, 0.1667, 0.1784], ["N", 0.5, 0.5, 0.1784], ["N", 0.6667, 0.8333, 0.1784], ["N", 0.5, 0.0, 0.1784], ["N", 0.6667, 0.3333, 0.1784], ["N", 0.8333, 0.6667, 0.1784], ["N", 0.8333, 0.1667, 0.1784], ["Ga", 0.0, 0.5, 0.2198], ["Ga", 0.1667, 0.8333, 0.2198], ["Ga", 0.0, 0.0, 0.2198], ["Ga", 0.1667, 0.3333, 0.2198], ["Ga", 0.3333, 0.6667, 0.2198], ["Ga", 0.3333, 0.1667, 0.2198], ["Ga", 0.5, 0.5, 0.2198], ["Ga", 0.6667, 0.8333, 0.2198], ["Ga", 0.5, 0.0, 0.2198], ["Ga", 0.6667, 0.3333, 0.2198], ["Ga", 0.8333, 0.6667, 0.2198], ["Ga", 0.8333, 0.1667, 0.2198], ["N", 0.1667, 0.6667, 0.2333], ["N", 0.3333, 1.0, 0.2333], ["N", 0.1667, 0.1667, 0.2333], ["N", 0.3333, 0.5, 0.2333], ["N", 0.5, 0.8333, 0.2333], ["N", 0.5, 0.3333, 0.2333], ["N", 0.6667, 0.6667, 0.2333], ["N", 0.8333, 1.0, 0.2333], ["N", 0.6667, 0.1667, 0.2333], ["N", 0.8333, 0.5, 0.2333], ["N", 0.0, 0.8333, 0.2333], ["N", 1.0, 0.3333, 0.2333], ["H", 0.3333, 1.0, 0.2549], ["H", 0.1667, 0.1667, 0.2549], ["H", 0.3333, 0.5, 0.2549], ["H", 0.5, 0.8333, 0.2549], ["H", 0.6667, 0.6667, 0.2549], ["H", 0.6667, 0.1667, 0.2549], ["H", 0.8333, 0.5, 0.2549], ["H", 0.0, 0.8333, 0.2549], ["H", 1.0, 0.3333, 0.2549], ["Ca", 0.4889, 0.1894, 0.6606], ["Ta", 0.1877, 0.6716, 0.6501], ["O", 0.0404, 0.8831, 0.8531], ["O", 0.6466, 0.1253, 0.6867], ["Ca", 0.2455, 0.4617, 0.7737], ["O", 0.7624, 0.371, 0.7848], ["Ta", 0.6525, 0.6045, 0.8502], ["Ta", 0.9947, 0.8321, 0.94], ["Ca", 0.8836, 0.8944, 0.7032], ["O", 0.6191, 0.409, 0.6872], ["O", 0.9733, 0.9833, 0.9598], ["O", 0.0708, 0.1682, 0.6867], ["O", 0.0171, 0.0159, 0.6333], ["O", 0.6824, 0.917, 0.6839], ["O", 0.5356, 0.9779, 0.7954], ["O", 0.9425, 0.7236, 0.7017], ["Ta", 0.6795, 0.5322, 0.6544], ["O", 0.7797, 0.7682, 0.7476], ["O", 0.0833, 0.504, 0.797], ["O", 0.5338, 0.2141, 0.9099], ["O", 0.1823, 0.556, 0.7383], ["O", 0.6504, 0.8665, 0.6304], ["O", 0.2249, 0.8078, 0.7255], ["O", 0.4159, 0.5959, 0.7072], ["O", 0.387, 0.6586, 0.7997], ["O", 0.4656, 0.5696, 0.8505], ["Ta", 0.9369, 0.9106, 0.882], ["O", 0.2027, 0.4641, 0.8454], ["Ta", 0.0251, 0.4812, 0.8398], ["O", 0.2874, 0.2294, 0.8586], ["O", 0.982, 0.4853, 0.878], ["O", 0.2086, 0.2984, 0.7386], ["O", 0.4204, 0.4036, 0.8045], ["Ta", 0.372, 0.6767, 0.8366], ["Ta", 0.578, 0.377, 0.7957], ["O", 0.2935, 0.9531, 0.8507], ["Ca", 0.7153, 0.0322, 0.8662], ["O", 0.1319, 0.4504, 0.9197], ["Ta", 0.035, 0.6562, 0.7208], ["O", 0.6347, 0.1248, 0.7456], ["O", 0.1482, 0.8693, 0.9634], ["Ca", 0.7547, 0.1439, 0.7908], ["O", 0.6539, 0.3587, 0.6329], ["Ca", 0.0343, 0.3332, 0.7139], ["O", 0.1433, 0.2472, 0.8065], ["O", 0.467, 0.4847, 0.9628], ["O", 0.3429, 0.6489, 0.9598], ["Ca", 0.3851, 0.9762, 0.7585], ["O", 0.7292, 0.1247, 0.9078], ["O", 0.2644, 0.896, 0.7996], ["Ca", 0.6247, 0.4904, 0.9306], ["Ca", 0.5054, 0.6878, 0.6613], ["Ca", 0.6086, 0.5828, 0.7218], ["O", 0.836, 0.0583, 0.729], ["Ta", 0.6595, 0.0157, 0.7186], ["O", 0.5268, 0.5234, 0.6336], ["Ta", 0.9431, 0.4569, 0.7696], ["O", 0.3154, 0.1668, 0.6303], ["O", 0.3626, 0.7774, 0.6766], ["O", 0.8188, 0.1927, 0.9606], ["O", 0.5911, 0.4378, 0.7582], ["O", 0.5983, 0.1408, 0.8484], ["Ca", 0.0194, 0.1222, 0.7674], ["O", 0.8304, 0.16, 0.6336], ["Ta", 0.3057, 0.4826, 0.9403], ["Ta", 0.9994, 0.517, 0.922], ["O", 0.6853, 0.5379, 0.8828], ["Ta", 0.4538, 0.0197, 0.825], ["O", 0.1832, 0.8202, 0.6332], ["O", 0.0818, 0.0065, 0.7332], ["O", 0.035, 0.5226, 0.6323], ["O", 0.0969, 0.9747, 0.9086], ["O", 0.8827, 0.3014, 0.8331], ["Ta", 0.277, 0.343, 0.833], ["O", 0.1741, 0.3112, 0.9607], ["O", 0.0008, 0.8447, 0.798], ["O", 0.2086, 0.6931, 0.8416], ["O", 0.99, 0.647, 0.7602], ["O", 0.4083, 0.4839, 0.9107], ["O", 0.7614, 0.7993, 0.8578], ["O", 0.8243, 0.9682, 0.7922], ["O", 0.9006, 0.4444, 0.7264], ["Ta", 0.6518, 0.1893, 0.9362], ["O", 0.3236, 0.6502, 0.6298], ["Ta", 0.3259, 0.6985, 0.7139], ["O", 0.9575, 0.2933, 0.7621], ["Ca", 0.9591, 0.1641, 0.9306], ["O", 0.8074, 0.3928, 0.9203], ["O", 0.3884, 0.1622, 0.7343], ["Ta", 0.1201, 0.8117, 0.8269], ["O", 0.6527, 0.4375, 0.8334], ["O", 0.011, 0.5215, 0.9615], ["O", 0.6425, 0.3299, 0.9624], ["O", 0.4761, 0.1836, 0.8004], ["O", 0.4904, 0.8512, 0.732], ["Ca", 0.3181, 0.0901, 0.8888], ["Ta", 0.2342, 0.1636, 0.7194], ["O", 0.1772, 0.3259, 0.6328], ["Ta", 0.8228, 0.802, 0.7858], ["O", 0.9671, 0.6157, 0.8284], ["Ca", 0.6433, 0.3112, 0.7268], ["O", 0.523, 0.0269, 0.6332], ["O", 0.5235, 0.0357, 0.9592], ["O", 0.9299, 0.0721, 0.8824], ["O", 0.8367, 0.8, 0.913], ["O", 0.1186, 0.593, 0.6885], ["O", 0.0316, 0.6997, 0.9176], ["O", 0.8404, 0.6806, 0.961], ["O", 0.6894, 0.674, 0.6788], ["Ca", 0.7191, 0.3453, 0.8735], ["O", 0.2975, 0.1761, 0.681], ["Ta", 0.1615, 0.1711, 0.6514], ["Ta", 0.6746, 0.0242, 0.6516], ["O", 0.4948, 0.8626, 0.8464], ["O", 0.6917, 0.6497, 0.8072], ["O", 0.8384, 0.6496, 0.6327]]}, "structure_after_r2scan": {"lattice_angstrom": [[9.567, 5.524, 0.0], [-9.567, 5.524, 0.0], [0.0, 0.0, 47.275]], "sites_fractional": [["Ga", 0.0029, 0.5007, 0.5938], ["Ga", 0.1705, 0.8333, 0.5943], ["Ga", 0.0025, 0.9993, 0.5937], ["Ga", 0.1706, 0.3335, 0.5942], ["Ga", 0.3344, 0.6643, 0.5907], ["Ga", 0.3344, 0.1686, 0.592], ["Ga", 0.5041, 0.4994, 0.5939], ["Ga", 0.6676, 0.8348, 0.592], ["Ga", 0.5022, 0.0012, 0.5932], ["Ga", 0.6689, 0.3352, 0.5946], ["Ga", 0.8378, 0.665, 0.5945], ["Ga", 0.8376, 0.1678, 0.5936], ["N", 0.1682, 0.6673, 0.579], ["N", 0.3356, 0.0001, 0.5803], ["N", 0.166, 0.1662, 0.5791], ["N", 0.3374, 0.4976, 0.5798], ["N", 0.5001, 0.8344, 0.5791], ["N", 0.503, 0.3347, 0.5795], ["N", 0.6709, 0.6683, 0.5805], ["N", 0.8369, 0.0009, 0.58], ["N", 0.6704, 0.1687, 0.5805], ["N", 0.8364, 0.4988, 0.58], ["N", 0.0034, 0.8328, 0.581], ["N", 0.0037, 0.3338, 0.5808], ["Ga", 0.1662, 0.6669, 0.5383], ["Ga", 0.3334, 0.9996, 0.5388], ["Ga", 0.1663, 0.1667, 0.5385], ["Ga", 0.3339, 0.4988, 0.5385], ["Ga", 0.4999, 0.834, 0.5381], ["Ga", 0.5008, 0.3338, 0.5386], ["Ga", 0.6674, 0.6666, 0.539], ["Ga", 0.8344, 0.0006, 0.5387], ["Ga", 0.6673, 0.1676, 0.539], ["Ga", 0.8337, 0.4996, 0.539], ["Ga", 0.0004, 0.8331, 0.5392], ["Ga", 0.0007, 0.3336, 0.5391], ["N", 0.0, 0.5, 0.525], ["N", 0.1667, 0.8333, 0.525], ["N", 0.0, 0.0, 0.525], ["N", 0.1667, 0.3333, 0.525], ["N", 0.3333, 0.6667, 0.525], ["N", 0.3333, 0.1667, 0.525], ["N", 0.5, 0.5, 0.525], ["N", 0.6667, 0.8333, 0.525], ["N", 0.5, 0.0, 0.525], ["N", 0.6667, 0.3333, 0.525], ["N", 0.8333, 0.6667, 0.525], ["N", 0.8333, 0.1667, 0.525], ["Ga", 0.0, 0.5, 0.4836], ["Ga", 0.1667, 0.8333, 0.4836], ["Ga", 0.0, 0.0, 0.4836], ["Ga", 0.1667, 0.3333, 0.4836], ["Ga", 0.3333, 0.6667, 0.4836], ["Ga", 0.3333, 0.1667, 0.4836], ["Ga", 0.5, 0.5, 0.4836], ["Ga", 0.6667, 0.8333, 0.4836], ["Ga", 0.5, 0.0, 0.4836], ["Ga", 0.6667, 0.3333, 0.4836], ["Ga", 0.8333, 0.6667, 0.4836], ["Ga", 0.8333, 0.1667, 0.4836], ["N", 0.1667, 0.6667, 0.4701], ["N", 0.3333, 1.0, 0.4701], ["N", 0.1667, 0.1667, 0.4701], ["N", 0.3333, 0.5, 0.4701], ["N", 0.5, 0.8333, 0.4701], ["N", 0.5, 0.3333, 0.4701], ["N", 0.6667, 0.6667, 0.4701], ["N", 0.8333, 1.0, 0.4701], ["N", 0.6667, 0.1667, 0.4701], ["N", 0.8333, 0.5, 0.4701], ["N", 0.0, 0.8333, 0.4701], ["N", 1.0, 0.3333, 0.4701], ["Ga", 0.1667, 0.6667, 0.4287], ["Ga", 0.3333, 1.0, 0.4287], ["Ga", 0.1667, 0.1667, 0.4287], ["Ga", 0.3333, 0.5, 0.4287], ["Ga", 0.5, 0.8333, 0.4287], ["Ga", 0.5, 0.3333, 0.4287], ["Ga", 0.6667, 0.6667, 0.4287], ["Ga", 0.8333, 1.0, 0.4287], ["Ga", 0.6667, 0.1667, 0.4287], ["Ga", 0.8333, 0.5, 0.4287], ["Ga", 0.0, 0.8333, 0.4287], ["Ga", 1.0, 0.3333, 0.4287], ["N", 0.0, 0.5, 0.4151], ["N", 0.1667, 0.8333, 0.4151], ["N", 0.0, 0.0, 0.4151], ["N", 0.1667, 0.3333, 0.4151], ["N", 0.3333, 0.6667, 0.4151], ["N", 0.3333, 0.1667, 0.4151], ["N", 0.5, 0.5, 0.4151], ["N", 0.6667, 0.8333, 0.4151], ["N", 0.5, 0.0, 0.4151], ["N", 0.6667, 0.3333, 0.4151], ["N", 0.8333, 0.6667, 0.4151], ["N", 0.8333, 0.1667, 0.4151], ["Ga", 0.0, 0.5, 0.3737], ["Ga", 0.1667, 0.8333, 0.3737], ["Ga", 0.0, 0.0, 0.3737], ["Ga", 0.1667, 0.3333, 0.3737], ["Ga", 0.3333, 0.6667, 0.3737], ["Ga", 0.3333, 0.1667, 0.3737], ["Ga", 0.5, 0.5, 0.3737], ["Ga", 0.6667, 0.8333, 0.3737], ["Ga", 0.5, 0.0, 0.3737], ["Ga", 0.6667, 0.3333, 0.3737], ["Ga", 0.8333, 0.6667, 0.3737], ["Ga", 0.8333, 0.1667, 0.3737], ["N", 0.1667, 0.6667, 0.3602], ["N", 0.3333, 1.0, 0.3602], ["N", 0.1667, 0.1667, 0.3602], ["N", 0.3333, 0.5, 0.3602], ["N", 0.5, 0.8333, 0.3602], ["N", 0.5, 0.3333, 0.3602], ["N", 0.6667, 0.6667, 0.3602], ["N", 0.8333, 1.0, 0.3602], ["N", 0.6667, 0.1667, 0.3602], ["N", 0.8333, 0.5, 0.3602], ["N", 0.0, 0.8333, 0.3602], ["N", 1.0, 0.3333, 0.3602], ["H", 0.3333, 1.0, 0.3386], ["H", 0.1667, 0.1667, 0.3386], ["H", 0.3333, 0.5, 0.3386], ["H", 0.5, 0.8333, 0.3386], ["H", 0.6667, 0.6667, 0.3386], ["H", 0.6667, 0.1667, 0.3386], ["H", 0.8333, 0.5, 0.3386], ["H", 0.0, 0.8333, 0.3386], ["H", 1.0, 0.3333, 0.3386], ["Ga", 0.9984, 0.5001, 0.9993], ["Ga", 0.1634, 0.8341, 0.0002], ["Ga", 0.9946, 0.9947, 0.998], ["Ga", 0.164, 0.3296, 0.9989], ["Ga", 0.3293, 0.6642, 0.9984], ["Ga", 0.3324, 0.1667, 0.0059], ["Ga", 0.4916, 0.4974, 0.9998], ["Ga", 0.6653, 0.8336, 0.0059], ["Ga", 0.5035, 0.0056, 0.9976], ["Ga", 0.6639, 0.3333, 0.9998], ["Ga", 0.8333, 0.6649, 0.0], ["Ga", 0.8292, 0.1725, 0.9982], ["N", 0.1668, 0.6691, 0.013], ["N", 0.3348, 0.9999, 0.0132], ["N", 0.1616, 0.1612, 0.0131], ["N", 0.327, 0.4983, 0.014], ["N", 0.497, 0.8342, 0.0123], ["N", 0.4972, 0.3349, 0.0144], ["N", 0.6634, 0.6646, 0.0132], ["N", 0.8321, 0.0033, 0.0127], ["N", 0.6641, 0.1677, 0.0143], ["N", 0.8312, 0.4988, 0.0137], ["N", 0.9962, 0.833, 0.0144], ["N", 0.9999, 0.3331, 0.013], ["Ga", 0.1664, 0.6664, 0.0542], ["Ga", 0.3339, 0.9987, 0.055], ["Ga", 0.1645, 0.1662, 0.055], ["Ga", 0.3319, 0.4997, 0.0546], ["Ga", 0.4976, 0.8334, 0.0547], ["Ga", 0.5013, 0.3347, 0.0555], ["Ga", 0.6666, 0.665, 0.0551], ["Ga", 0.835, 0.0026, 0.0547], ["Ga", 0.6667, 0.1669, 0.0546], ["Ga", 0.8335, 0.4997, 0.0546], ["Ga", 0.9994, 0.8334, 0.0548], ["Ga", 0.0, 0.3336, 0.0541], ["N", 0.0, 0.5, 0.0685], ["N", 0.1667, 0.8333, 0.0685], ["N", 0.0, 0.0, 0.0685], ["N", 0.1667, 0.3333, 0.0685], ["N", 0.3333, 0.6667, 0.0685], ["N", 0.3333, 0.1667, 0.0685], ["N", 0.5, 0.5, 0.0685], ["N", 0.6667, 0.8333, 0.0685], ["N", 0.5, 0.0, 0.0685], ["N", 0.6667, 0.3333, 0.0685], ["N", 0.8333, 0.6667, 0.0685], ["N", 0.8333, 0.1667, 0.0685], ["Ga", 0.0, 0.5, 0.1099], ["Ga", 0.1667, 0.8333, 0.1099], ["Ga", 0.0, 0.0, 0.1099], ["Ga", 0.1667, 0.3333, 0.1099], ["Ga", 0.3333, 0.6667, 0.1099], ["Ga", 0.3333, 0.1667, 0.1099], ["Ga", 0.5, 0.5, 0.1099], ["Ga", 0.6667, 0.8333, 0.1099], ["Ga", 0.5, 0.0, 0.1099], ["Ga", 0.6667, 0.3333, 0.1099], ["Ga", 0.8333, 0.6667, 0.1099], ["Ga", 0.8333, 0.1667, 0.1099], ["N", 0.1667, 0.6667, 0.1234], ["N", 0.3333, 1.0, 0.1234], ["N", 0.1667, 0.1667, 0.1234], ["N", 0.3333, 0.5, 0.1234], ["N", 0.5, 0.8333, 0.1234], ["N", 0.5, 0.3333, 0.1234], ["N", 0.6667, 0.6667, 0.1234], ["N", 0.8333, 1.0, 0.1234], ["N", 0.6667, 0.1667, 0.1234], ["N", 0.8333, 0.5, 0.1234], ["N", 0.0, 0.8333, 0.1234], ["N", 1.0, 0.3333, 0.1234], ["Ga", 0.1667, 0.6667, 0.1648], ["Ga", 0.3333, 1.0, 0.1648], ["Ga", 0.1667, 0.1667, 0.1648], ["Ga", 0.3333, 0.5, 0.1648], ["Ga", 0.5, 0.8333, 0.1648], ["Ga", 0.5, 0.3333, 0.1648], ["Ga", 0.6667, 0.6667, 0.1648], ["Ga", 0.8333, 1.0, 0.1648], ["Ga", 0.6667, 0.1667, 0.1648], ["Ga", 0.8333, 0.5, 0.1648], ["Ga", 0.0, 0.8333, 0.1648], ["Ga", 1.0, 0.3333, 0.1648], ["N", 0.0, 0.5, 0.1784], ["N", 0.1667, 0.8333, 0.1784], ["N", 0.0, 0.0, 0.1784], ["N", 0.1667, 0.3333, 0.1784], ["N", 0.3333, 0.6667, 0.1784], ["N", 0.3333, 0.1667, 0.1784], ["N", 0.5, 0.5, 0.1784], ["N", 0.6667, 0.8333, 0.1784], ["N", 0.5, 0.0, 0.1784], ["N", 0.6667, 0.3333, 0.1784], ["N", 0.8333, 0.6667, 0.1784], ["N", 0.8333, 0.1667, 0.1784], ["Ga", 0.0, 0.5, 0.2198], ["Ga", 0.1667, 0.8333, 0.2198], ["Ga", 0.0, 0.0, 0.2198], ["Ga", 0.1667, 0.3333, 0.2198], ["Ga", 0.3333, 0.6667, 0.2198], ["Ga", 0.3333, 0.1667, 0.2198], ["Ga", 0.5, 0.5, 0.2198], ["Ga", 0.6667, 0.8333, 0.2198], ["Ga", 0.5, 0.0, 0.2198], ["Ga", 0.6667, 0.3333, 0.2198], ["Ga", 0.8333, 0.6667, 0.2198], ["Ga", 0.8333, 0.1667, 0.2198], ["N", 0.1667, 0.6667, 0.2333], ["N", 0.3333, 1.0, 0.2333], ["N", 0.1667, 0.1667, 0.2333], ["N", 0.3333, 0.5, 0.2333], ["N", 0.5, 0.8333, 0.2333], ["N", 0.5, 0.3333, 0.2333], ["N", 0.6667, 0.6667, 0.2333], ["N", 0.8333, 1.0, 0.2333], ["N", 0.6667, 0.1667, 0.2333], ["N", 0.8333, 0.5, 0.2333], ["N", 0.0, 0.8333, 0.2333], ["N", 1.0, 0.3333, 0.2333], ["H", 0.3333, 1.0, 0.2549], ["H", 0.1667, 0.1667, 0.2549], ["H", 0.3333, 0.5, 0.2549], ["H", 0.5, 0.8333, 0.2549], ["H", 0.6667, 0.6667, 0.2549], ["H", 0.6667, 0.1667, 0.2549], ["H", 0.8333, 0.5, 0.2549], ["H", 0.0, 0.8333, 0.2549], ["H", 1.0, 0.3333, 0.2549], ["Ca", 0.4878, 0.1755, 0.661], ["Ta", 0.1901, 0.6659, 0.6504], ["O", 0.0262, 0.8691, 0.8521], ["O", 0.6462, 0.1093, 0.6871], ["Ca", 0.2325, 0.4377, 0.7747], ["O", 0.7515, 0.3472, 0.7832], ["Ta", 0.6376, 0.5777, 0.8493], ["Ta", 0.9925, 0.8251, 0.94], ["Ca", 0.8745, 0.8653, 0.7034], ["O", 0.6126, 0.3915, 0.6872], ["O", 0.9699, 0.9755, 0.9595], ["O", 0.0836, 0.1677, 0.6874], ["O", 0.0205, 0.0096, 0.633], ["O", 0.6807, 0.9015, 0.6833], ["O", 0.5264, 0.9511, 0.796], ["O", 0.9445, 0.7031, 0.7002], ["Ta", 0.6787, 0.5191, 0.6546], ["O", 0.7677, 0.7421, 0.7466], ["O", 0.0721, 0.4876, 0.7973], ["O", 0.5203, 0.1902, 0.91], ["O", 0.1803, 0.5371, 0.7384], ["O", 0.6498, 0.8566, 0.6301], ["O", 0.2234, 0.788, 0.7261], ["O", 0.4046, 0.5702, 0.7048], ["O", 0.3752, 0.6344, 0.8004], ["O", 0.4483, 0.5376, 0.8496], ["Ta", 0.918, 0.8849, 0.8814], ["O", 0.1888, 0.4458, 0.846], ["Ta", 0.0132, 0.4685, 0.8397], ["O", 0.269, 0.2088, 0.8606], ["O", 0.974, 0.473, 0.8783], ["O", 0.2061, 0.2751, 0.7401], ["O", 0.4064, 0.3731, 0.805], ["Ta", 0.3561, 0.6511, 0.8371], ["Ta", 0.5643, 0.3511, 0.7952], ["O", 0.2796, 0.9337, 0.8502], ["Ca", 0.6842, 0.9953, 0.8702], ["O", 0.1262, 0.4436, 0.92], ["Ta", 0.034, 0.6369, 0.7208], ["O", 0.631, 0.1023, 0.7459], ["O", 0.1463, 0.862, 0.9631], ["Ca", 0.7458, 0.1236, 0.7923], ["O", 0.6553, 0.3487, 0.633], ["Ca", 0.0356, 0.3145, 0.7148], ["O", 0.1319, 0.2305, 0.8079], ["O", 0.4683, 0.4876, 0.9621], ["O", 0.3375, 0.6497, 0.9599], ["Ca", 0.3826, 0.9563, 0.7584], ["O", 0.7292, 0.1262, 0.9079], ["O", 0.2554, 0.8787, 0.799], ["Ca", 0.6388, 0.5083, 0.9304], ["Ca", 0.5061, 0.6776, 0.661], ["Ca", 0.5909, 0.5547, 0.7217], ["O", 0.8364, 0.0393, 0.7283], ["Ta", 0.6592, 0.9963, 0.7186], ["O", 0.5291, 0.5145, 0.6334], ["Ta", 0.9337, 0.4339, 0.7691], ["O", 0.323, 0.1688, 0.6302], ["O", 0.3635, 0.7677, 0.6769], ["O", 0.8159, 0.1862, 0.9606], ["O", 0.5796, 0.4138, 0.7579], ["O", 0.5847, 0.1143, 0.8488], ["Ca", 0.0165, 0.1003, 0.7686], ["O", 0.8291, 0.15, 0.6334], ["Ta", 0.3061, 0.4864, 0.9404], ["Ta", 0.992, 0.5081, 0.9218], ["O", 0.6677, 0.5095, 0.8819], ["Ta", 0.4421, 0.9931, 0.825], ["O", 0.1873, 0.8157, 0.6333], ["O", 0.0758, 0.9846, 0.733], ["O", 0.0371, 0.5192, 0.6321], ["O", 0.0821, 0.9589, 0.9081], ["O", 0.8675, 0.2914, 0.8331], ["Ta", 0.2665, 0.3247, 0.8345], ["O", 0.1765, 0.31, 0.9604], ["O", 0.9918, 0.8301, 0.7966], ["O", 0.197, 0.6764, 0.8401], ["O", 0.9792, 0.6242, 0.7596], ["O", 0.4106, 0.506, 0.91], ["O", 0.7423, 0.772, 0.8583], ["O", 0.8114, 0.945, 0.7907], ["O", 0.9004, 0.4237, 0.7259], ["Ta", 0.6451, 0.1843, 0.9364], ["O", 0.3247, 0.6453, 0.6295], ["Ta", 0.3231, 0.6786, 0.7136], ["O", 0.9553, 0.2733, 0.7628], ["Ca", 0.9531, 0.1598, 0.9294], ["O", 0.7977, 0.389, 0.9204], ["O", 0.3839, 0.1396, 0.7335], ["Ta", 0.1088, 0.7975, 0.826], ["O", 0.6451, 0.4156, 0.8321], ["O", 0.0029, 0.5122, 0.9615], ["O", 0.6348, 0.324, 0.9623], ["O", 0.4692, 0.1577, 0.7998], ["O", 0.4913, 0.8275, 0.7315], ["Ca", 0.3054, 0.067, 0.8888], ["Ta", 0.2279, 0.1409, 0.7192], ["O", 0.1797, 0.3176, 0.6331], ["Ta", 0.8107, 0.7798, 0.7848], ["O", 0.9548, 0.6034, 0.8288], ["Ca", 0.6402, 0.2904, 0.7268], ["O", 0.5239, 0.018, 0.633], ["O", 0.5211, 0.0286, 0.9596], ["O", 0.9027, 0.0412, 0.8834], ["O", 0.8254, 0.7689, 0.9127], ["O", 0.1225, 0.5784, 0.6885], ["O", 0.0314, 0.6924, 0.9176], ["O", 0.8373, 0.6749, 0.9615], ["O", 0.6857, 0.6569, 0.6798], ["Ca", 0.712, 0.322, 0.8733], ["O", 0.2864, 0.1369, 0.6806], ["Ta", 0.1649, 0.1614, 0.6516], ["Ta", 0.6739, 0.0138, 0.6517], ["O", 0.4769, 0.837, 0.8477], ["O", 0.6806, 0.63, 0.8069], ["O", 0.8362, 0.6416, 0.6329]]}, "definitions": "The barrier for holes is the channel's valence edge less the insulator's, and that for electrons is the insulator's conduction edge less the channel's. By our own rule, the glass's valence edge passes over one filled level for every 20 anions, which in oxides usually puts it 0.2 to 0.7 eV under the highest, and with nitrogen can put it further. Its conduction edge passes over up to as many empty levels that are spread over fewer than ten atoms.", "run_times": ["r²SCAN and HSE06 on the channel's crystal (4 atoms): 11 s on 16 vCPUs (Intel Xeon).", "melt, quench and vibrations of the glass with PET-MAD, 6 runs (107 atoms): 1,321 to 2,047 s each on 4 vCPUs (AMD EPYC).", "r²SCAN relaxation of the glass in the DFT code, 6 runs (107 atoms): 217 to 996 s each on 16 vCPUs (AMD EPYC, Intel Xeon).", "levels of the glass in the DFT code, once with HSE06 and twice with dielectric-dependent PBE0, 6 runs (107 atoms): 280 to 1,540 s each on 16 vCPUs (AMD EPYC, Intel Xeon).", "melt and quench of the insulator on the channel with PET-MAD, 10 runs (284 atoms): 825 to 2,512 s each on 16 vCPUs (AMD EPYC, Intel Xeon).", "r²SCAN relaxation of the stack in the DFT code, 10 runs (374 atoms): 382 to 1,075 s each on 16 vCPUs (AMD EPYC, Intel Xeon)."]}